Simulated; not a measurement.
{"formula": "Ca5Al2Sb6", "space_group": "Pbam", "property": "point defect", "of": {"defect": "Al vacancy"}, "method": {"name": "HSE06 supercell at one k-point, with the atoms held where r²SCAN+rVV10 left them after a search in PBEsol, and corrected for its size", "program": "VASP 6.6.1, with our DFT code for the band gap and the permittivities, and pydefect 0.10.1 for the correction"}, "caution": "Some of these results are doubtful; see the notes after them.", "structure": {"cell": {"a": 12.033, "b": 14.018, "c": 4.456}, "sites": [["Ca", "2a", 0, 0, 0], ["Ca", "4g", 0.0922, 0.2477, 0], ["Ca", "4g", 0.1742, 0.513, 0], ["Al", "4h", 0.169, 0.7117, 0.5], ["Sb", "4g", 0.1612, 0.8212, 0], ["Sb", "4h", 0.0241, 0.4002, 0.5], ["Sb", "4h", 0.1562, 0.0939, 0.5]], "relaxed_in": "r²SCAN+rVV10", "starting_structure": "a calculated one from the Materials Project"}, "values": {"host_band_gap_eV": 0.63, "stable_charges": null, "transition_levels": [{"charges": "+1/0", "above_valence_band_eV": null, "below_conduction_band_eV": null}]}, "ground_state": {"method": "r²SCAN+rVV10", "program": "our DFT code", "energy_above_hull_meV_per_atom": 0, "magnetic_order": "none"}, "notes_on_the_results": {"notes": ["Charges from +3 to −1 were calculated, in a supercell of 78 atoms whose images lie 12.0 Å apart. There, at one mean-value k-point, away from Γ, VASP relaxed 18 defect structures with PBEsol, and then, with r²SCAN+rVV10, the best at each charge that the defect held. A relaxation stops, often at its first step in the second functional, once it is predicted to gain under 4 meV more in the first or 8 meV in the second, and that gain is counted. One that runs out of steps may have up to 50 meV left. The size correction (after Kumagai and Oba) uses a static permittivity of 15.3 to 18.9 by axis, from our DFT code's perturbation theory with r²SCAN. That functional gives this crystal a direct gap of only 0.39 eV, so the permittivity is a rough one, from a coarse k-mesh that avoids the points of high symmetry.", "VASP then ran HSE06 on four of the defect's structures and on the perfect cell, with the atoms held. Those are the states that were stable in r²SCAN or might become so, and the hybrid hasn't tested any other charge. The valence-band top is the perfect cell's highest level, moved by r²SCAN's step from its k-point to the true top, and the gap of 0.6 eV is HSE06's by our DFT code. These values leave out spin–orbit coupling, which narrows the ground state's gap by 0.06 eV.", "The study in r²SCAN has these doubts. A separate search, for the crystal's doping limits, found this defect lower, with a formation energy at the valence-band top of 2.76 eV at a charge of −3. So which charges are stable isn't settled, nor is any level or energy that this undercuts. The hybrid ran only on its structures, so a level beside a charge of 0, −1 and −3 isn't settled here either.", "As the Fermi level rises through the gap, the defect's charge seems to go from +1 to 0. (+1/0) is shallow: no deeper state of its electron was found, and a hydrogen-like model with a calculated band mass of 0.38 free-electron masses binds it by roughly 0.019 eV. No negative state was found to be stable in the gap (though the crossing (+1/−1) lies only 0.03 eV inside the conduction band).", "Counting from the valence-band top, the study from r²SCAN+rVV10's energies, in the same gap, has (+1/0) at 0.56 eV; (0/−1) at 0.62 eV. That study's energy at a charge of 0 isn't plain r²SCAN's, whose self-interaction tends to spread a carrier. The trapped electron's energy is taken from its orbital, as calculated in the same structure without that carrier. Not all of that study's levels are settled.", "At a charge of +1, one Sb atom nearby moves 2.5 Å, into the empty site, and then has 3 Sb at 2.90 Å.", "These further numbers aren't settled. Another state at a charge of 0 isn't counted, since a carrier has a wide orbital, which in so small a cell gains too much by exchange with itself. If it is counted, then by HSE06's own states, at +1, 0 and −1, (+1/0) lies 0.06 eV inside the conduction band. The energy of so spread an electron depends on the cell. At its one k-point, the perfect crystal's lowest empty level lies 0.30 eV above the conduction-band bottom, and the electron gains up to 0.06 eV by exchange with itself.", "At a charge of +1 it has in effect become Sb on Al's site beside a vacancy of Sb. No barrier to that change was calculated, so a plain vacancy may persist, with other levels. Only the nearest neighbours are listed, so longer bonds may be left out.", "The remaining notes are on the crystal's structure and ground state.", "The ground state's band edges weren't searched for again with spin–orbit coupling, so its gap with that may be too wide.", "In r²SCAN+rVV10, a gap as narrow as this crystal's is often half the real one, or less."], "on_the_method": {"known_error": "This sort of defect wasn't checked systematically, but donors' levels deeper than 0.1 eV were 0.3 eV from measured ones on average, and anion vacancies' 0.5 eV."}}, "run_times": {"this_property": ["Our DFT code, r²SCAN single point, 2 runs (26 atoms): 22 s (12 k-points) and 56 s (81 k-points) on 4 vCPUs (Intel Xeon).", "Our DFT code, r²SCAN single point with band energies (26 atoms, 40 k-points, bands at 71 k-points): 4 s on one H100 GPU.", "Our DFT code, r²SCAN single point with band energies, 2 runs (26 atoms, 40 k-points): 28 s (bands at 12 k-points) and 73 s (bands at 7 k-points) on 4 vCPUs.", "Our DFT code, HSE06 single point with band energies (26 atoms, 12 k-points, bands at 2 k-points): 4.8 min on 32 vCPUs (Intel Xeon).", "Our DFT code, r²SCAN single point with band energies (26 atoms, 32 k-points, bands at 4 k-points): 11 s on 16 vCPUs (Intel Xeon).", "Our DFT code, r²SCAN DFPT permittivity and Born charges with their ground state (26 atoms, 12 k-points): 5.2 min on 16 vCPUs (AMD EPYC).", "Our DFT code, r²SCAN DFPT Γ-point phonons with their ground state (26 atoms, 12 k-points): 36 min on 16 vCPUs (Intel Xeon).", "pydefect, finite-size charge corrections, 27 runs: 2 to 5 s each on 4 vCPUs, summing to 71 s.", "Its runs, timed or not, include those on the perfect crystal, and the semilocal search for the defect's structures."]}}